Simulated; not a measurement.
{"formula": "RbAs4O6I", "space_group": "P6/mmm", "property": "band gap", "method": {"name": "HSE06, without phonons or spin–orbit coupling, but for the values that name the coupling", "program": "dft", "known_error": "In our tests on 150 semiconductors to which it gave 1 to 4 eV, HSE06 missed the measured gap by 0.3 eV on average, and was up to about 1 eV too narrow in ionic ones."}, "notes": ["The change that spin–orbit coupling makes to the gap is from HSE06 made self-consistent with it.", "In our tests on 16 gaps under 4 eV, HSE06 with the coupling was 0.2 eV narrower than measured on average, and it can be 1 eV narrower in an ionic crystal."], "structure": {"cell": {"a": 5.289, "c": 9.19}, "sites": [["Rb", "1a", 0, 0, 0], ["As", "4h", "1/3", "2/3", 0.2884], ["O", "6i", 0.5, 0, 0.1826], ["I", "1b", 0, 0, 0.5]], "relaxed_in": "r²SCAN+rVV10", "starting_structure": "a calculated one, made by putting other elements into a structure from the Materials Project or the Crystallography Open Database and relaxing it with the learned potential PET-OMat"}, "values": {"band_gap_eV": 3.63, "gap_type": "indirect", "valence_top_at": "L", "conduction_bottom_at": "Γ", "least_direct_gap_eV": 4.21, "least_direct_gap_at": "Γ", "band_gap_with_spin_orbit_eV": 3.57, "least_direct_gap_with_spin_orbit_eV": 4.13}, "ground_state": {"method": "r²SCAN+rVV10", "program": "dft", "energy_above_hull_meV_per_atom": 0, "band_gap_eV": 3.0, "band_gap_with_spin_orbit_eV": 2.95, "magnetic_order": "none"}, "run_times": {"this_property": ["HSE06 single point with band energies (12 atoms, 32 k-points, bands at 2 k-points): 42 s on 16 vCPUs (Intel Xeon).", "HSE06 single point (12 atoms, 32 k-points): 8 s on 16 vCPUs (Intel Xeon).", "HSE06+SOC single point (12 atoms, 32 k-points): 25 s on 16 vCPUs (AMD EPYC).", "Together these used 20 vCPU-minutes."]}}